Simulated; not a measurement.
{"formula": "Y3NiIr2Al3", "space_group": "P-62m", "property": "optical response and colour of a metal", "method": {"name": "r²SCAN", "program": "dft", "known_error": "In our tests on 21 metals, its reflectance near 633 nm missed the measured one by 4 percentage points in the median, but by 19 to 28 in copper, TiN and AuAl₂, and in an earlier test by 38 in VN."}, "notes": ["The spectrum is that of independent particles, without local fields or spin–orbit coupling. The free electrons' damping isn't calculated, but taken as 0.1 eV. The transitions between bands are smeared by 0.1 eV, and their lifetimes, which would smooth peaks and dips, are left out.", "A reflectance is a flat surface's at normal incidence, and the colour is that of its mirror reflection in daylight. They and ε are means over polarisations. The film is free-standing and has that mean ε, and the sunlight is AM1.5G. The sphere is far smaller than the wavelength, and a value for a range is a mean over photon energy. The dip is the lowest clear local minimum from 390 to 750 nm, and its place is only rough.", "The lowest plasmon is taken as the first energy at which ε₁ rises through zero with an ε₂ under 2, or under 5 if that zero is sharp. The strongest peak of energy loss can lie far higher. Over 8 eV ε₁ often grazes zero, so the plasmon can be many eV wide, and another zero could have counted. Its energy hasn't been tested against measurement."], "values": {"unscreened_plasma_energy_of_free_electrons_eV": 3.27, "least_unscreened_plasma_energy_over_polarisations_eV": 2.73, "polarisation_of_plasmon_and_onset": "along c", "lowest_plasmon_eV": 14.98, "interband_onset_eV": null, "reflectance_percent": {"450 nm": 56, "550 nm": 55, "633 nm": 61, "650 nm": 61}, "permittivity_at_633_nm": {"ε1": -1.6, "ε2": 23}, "dip_in_reflectance": {"wavelength_nm": 500, "reflectance_percent": 53}, "interband_ε2": {"0.5 eV": 73, "0.75 eV": 55, "1 eV": 35, "1.25 eV": 29, "1.5 eV": 26, "2 eV": 22, "3 eV": 16, "5 eV": 6.9}, "plasmonic_quality_−ε1/ε2_at_633_nm": 0.07, "colour_CIELAB": {"L*": 79, "a*": 4, "b*": 0, "C*": 4}, "sunlight_absorbed_by_an_opaque_piece_percent": 40, "daylight_through_a_10_nm_film_percent": 21, "width_of_hyperbolic_range_eV": 0.0, "absorption_of_a_small_sphere_in_water_um2_per_um3": {"400 to 700 nm": 13, "700 to 1350 nm": 4.9}, "mean_interband_ε2_from_800_to_2500_nm": 41}, "structure": {"cell": {"a": 6.896, "c": 4.063}, "sites": [["Y", "3f", 0.4094, 0, 0], ["Ni", "1a", 0, 0, 0], ["Ir", "2d", "1/3", "2/3", 0.5], ["Al", "3g", 0.7665, 0, 0.5]], "relaxed_in": "r²SCAN", "starting_structure": "a calculated one from the Open Quantum Materials Database"}, "ground_state": {"method": "r²SCAN", "program": "dft", "energy_above_hull_meV_per_atom": 39, "magnetic_order": "none"}, "notes_on_the_results": {"notes": ["The free electrons' plasma energy is 3.27 eV (2.7 across c and 4.1 along c). The plasmon is given for light polarised along c, where the crystal conducts best. That polarisation's ε₁ first rises through zero at 1.18 eV, but with an ε₂ of 9.5 that is too damped to count as a plasmon. The lowest zero that is sharp, or has little loss, is the plasmon at 14.98 eV.", "For light polarised along c, the ε₂ of the transitions between bands is already over 1 at 0.3 eV, the lowest energy that is looked at, so no onset is given. A clear window, in which it stays under 1 just above the plasmon, is looked for only where the plasmon lies under 5 eV.", "At 633 nm, by axis, ε is −8.2 + 19i across c and 12 + 31i along c. Depending on the polarisation, it reflects 62% across c and 57% along c, a contrast of 6 points by the unrounded values.", "The absorption of a small sphere of it in water has no strong, clear peak between 0.5 and 5 eV, but rises to 76 μm² per μm³ by 5 eV. The sphere's plasmon needs ε₁ near −3.5 and a small ε₂.", "From 1.19 eV to 2.36 eV, ε₁ is negative for one polarisation and positive for another, and that is the widest of several such stretches. But to count as hyperbolic it has to be larger in size than ε₂ in both, and no such range is 0.05 eV wide. Within that stretch it comes nearest at 1.92 eV, where ε is −9.3 + 20i across c and 15 + 31i along c."]}, "run_times": {"this_property": ["r²SCAN single point with independent-particle optics (9 atoms, 539 k-points, 129 bands, k·p interpolation between the k-points): 84 s on 4 vCPUs (AMD EPYC)."]}}